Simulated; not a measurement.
{"formula": "WPd2Pt", "space_group": "P4mm", "property": "relaxed structure and formation energy", "method": {"name": "r²SCAN", "program": "our DFT code", "known_error": "On alloys and other crystals with few anions or none in our tests, it missed measured formation enthalpies by 0.05 eV per atom and volumes by 1.5% on average. Its competing phases and elements may have used any of our builds. Put on one zero, their energies agreed within 0.13 meV per atom in nine of ten, but about one magnetic run in fifty ended in another state."}, "notes": ["A learned potential took the relaxation's first steps, and DFT finished it. No distortion of lower symmetry was looked for, except any that an order of spins or orbitals brings, so the crystal may be unstable against one.", "The values with spin–orbit coupling rest on a further run, with no atom moved. All the others leave it out. In our tests on six compounds, our DFT code and VASP differed by 0.01 eV per atom on average in the coupling's effect on the formation energy.", "The hull is built from a list of measured and predicted phases of these elements, in the same method. Most of those were relaxed by a learned potential and then loosely by DFT, which in a few left the potential's cell as it was.", "In our tests the cohesive energies of 22 transition metals missed by 0.4 eV per atom on average, and a compound carries its elements' errors in proportion.", "The states at the Fermi level are averaged over about 0.1 eV.", "A label such as Pd1 counts that element's sites, in the structure's order.", "The formation energy is relative to bcc W, fcc Pd (ferromagnetic in r²SCAN, unlike the real metal; the moments lower that metal by about 10 meV per Pd atom) and fcc Pt.", "Our list of phases has no other structure of this formula, so none was compared."], "values": {"formation_energy_eV_per_atom": -0.141, "energy_above_hull_meV_per_atom": 53, "cohesive_energy_eV_per_atom": 5.6, "band_gap_eV": 0.0, "states_at_fermi_level_per_eV_per_atom": 0.79, "unenhanced_sommerfeld_coefficient_mJ_per_K2_per_mol_of_atoms": 1.86, "density_g_per_cm3": 16.24, "volume_Å3_per_atom": 15.12, "magnetic_order": "none", "formation_energy_with_spin_orbit_eV_per_atom": -0.129, "band_gap_with_spin_orbit_eV": 0.0, "states_at_fermi_level_with_spin_orbit_per_eV_per_atom": 0.76, "dimensions_of_bonding": 3, "is_polar": true, "nearest_neighbours_Å": {"W–Pd": 2.73, "W–Pt": 2.73, "Pd–Pd": 2.77}, "neighbours": {"W": "4 Pt at 2.73 Å, 4 Pd at 2.73 Å and 4 W at 2.77 Å [cuboctahedron]", "Pd1": "8 Pd (4 at 2.77 and 4 at 2.82 Å) and 4 Pt at 2.84 Å [cuboctahedron]", "Pd2": "4 W at 2.73 Å and 8 Pd (4 at 2.77 and 4 at 2.82 Å) [cuboctahedron]", "Pt": "4 W at 2.73 Å, 4 Pt at 2.77 Å and 4 Pd at 2.84 Å [cuboctahedron]"}, "lowest_mixture_of_other_formulas": [{"formula": "WPdPt", "space_group": "Imm2", "share_of_atoms": 0.5, "formation_energy_eV_per_atom": -0.22, "structure_is_from": "OQMD"}, {"formula": "WPd8", "space_group": "I4/mmm", "share_of_atoms": 0.375, "formation_energy_eV_per_atom": -0.107, "structure_is_from": "Alexandria"}, {"formula": "WPt2", "space_group": "Immm", "share_of_atoms": 0.125, "formation_energy_eV_per_atom": -0.348, "structure_is_from": "the Materials Project"}], "energy_above_that_mixture_meV_per_atom": 53}, "structure": {"cell": {"a": 2.769, "c": 7.893}, "sites": [["W", "1a", 0, 0, 0], ["Pd", "1a", 0, 0, 0.4984], ["Pd", "1b", 0.5, 0.5, 0.2406], ["Pt", "1b", 0.5, 0.5, 0.7597]], "relaxed_in": "r²SCAN", "before_relaxation": {"source": "a calculated one from the Alexandria database", "space_group": "P4mm", "cell": {"a": 2.786, "c": 7.991}, "sites": [["W", "1a", 0, 0, 0], ["Pd", "1a", 0, 0, 0.4992], ["Pd", "1b", 0.5, 0.5, 0.2408], ["Pt", "1b", 0.5, 0.5, 0.7596]]}}, "notes_on_the_results": {"notes": ["No lower state came from starting with parallel or opposed spins. The first, coarse run had moments, which died in the relaxation."]}, "run_times": {"relaxation_and_ground_state": ["The learned potential PET-MAD, first guess at the structure, which DFT may not use (4 atoms): 14 s on 4 vCPUs (AMD EPYC).", "Our DFT code, r²SCAN single point, 19 runs: from 9 s (4 atoms, 588 k-points, light settings) to 51 s (8 atoms, 400 k-points, spin-polarised, light settings) on 4 vCPUs (Intel Xeon), summing to 6.4 min.", "Our DFT code, r²SCAN relaxation, 2 runs (4 atoms, 588 k-points, spin-polarised, 5 steps): 23 to 35 s each on 4 vCPUs (Intel Xeon).", "Our DFT code, r²SCAN relaxation (4 atoms, 3,468 k-points, 6 steps): 20 s on 16 vCPUs (Intel Xeon).", "Our DFT code, r²SCAN single point with band energies (4 atoms, 726 k-points, bands at 328 k-points): 20 s on 4 vCPUs (Intel Xeon).", "Our DFT code, r²SCAN single point with density of states (4 atoms, 2,250 k-points): 40 s on 4 vCPUs (Intel Xeon).", "Our DFT code, r²SCAN+SOC single point with density of states (4 atoms, 2,250 k-points): 33 s on 16 vCPUs (Intel Xeon).", "Together these used 49 vCPU-minutes."]}}